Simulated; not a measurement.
{"formula": "BaGa4Se7", "space_group": "Pc", "property": "Pockels effect", "method": {"name": "r²SCAN perturbation theory for χ⁽²⁾, the Raman tensors and the Born charges, and r²SCAN+rVV10 finite displacements for the vibrations at Γ, in a clamped cell at 0 K and at low optical frequency", "program": "The DFT code, with our own scripts for combining those by Veithen, Gonze and Ghosez's formula", "known_error": "In our tests on ten bulk crystals with gaps over 1.5 eV in r²SCAN, a main entry was typically 16% from the measured one and 0.6 to 1.3 times it, but three or four times off against films of AlN and GaN, and other entries were rougher."}, "notes": ["r is in Voigt's notation, with x along a, y along b and z normal to both. Symmetry gives the entries that aren't listed, and all change sign in the inverted crystal.", "Each largest value is over all polarisations of the light and directions of the field. The field's sense, which isn't given, is the one that makes r positive, and its parts' signs follow that.", "A field E changes the refractive index n by −n³rE/2.", "The electrons' and the ions' parts are given for the six largest entries only.", "The remaining notes are on the crystal's structure and ground state.", "The gap in r²SCAN+rVV10 is typically 20 to 30% too narrow, by our tests."], "structure": {"cell": {"a": 7.648, "b": 6.523, "c": 14.711, "beta": 121.09}, "sites": [["Ba", "2a", 0, 0.1457, 0], ["Ga", "2a", 0.0737, 0.3431, 0.3194], ["Ga", "2a", 0.3287, 0.1359, 0.8219], ["Ga", "2a", 0.558, 0.3351, 0.3059], ["Ga", "2a", 0.5669, 0.4896, 0.0471], ["Se", "2a", 0.2387, 0.3928, 0.5048], ["Se", "2a", 0.2366, 0.481, 0.7373], ["Se", "2a", 0.4673, 0.0097, 0.2231], ["Se", "2a", 0.5622, 0.1339, 0.0082], ["Se", "2a", 0.7492, 0.4696, 0.7429], ["Se", "2a", 0.7826, 0.3514, 0.4929], ["Se", "2a", 0.9968, 0.0041, 0.7672]], "relaxed_in": "r²SCAN+rVV10", "starting_structure": "a measured one from the Crystallography Open Database"}, "values": {"largest_r_pm_per_V": 4.78, "largest_n3r_pm_per_V": 75.6, "largest_n3r_over_the_permittivity_along_the_field_pm_per_V": 5.37, "of_the_largest_r": {"light_polarised": "at θ = 13° from z and φ = 0° from x", "field": "at θ = 3° from z and φ = 0° from x", "electrons_part_pm_per_V": 2.74, "ions_part_pm_per_V": 2.04, "clamped_permittivity_along_the_field": 14.1, "vibrations_that_give_most": [{"frequency_cm-1": 40, "part_pm_per_V": 0.69, "kinetic_energy": "47% on Se, 39% on Ba and 14% on Ga"}, {"frequency_cm-1": 90, "part_pm_per_V": 0.57, "kinetic_energy": "57% on Se and 42% on Ga"}, {"frequency_cm-1": 70, "part_pm_per_V": 0.5, "kinetic_energy": "61% on Se and 34% on Ga"}]}, "r_pm_per_V": {"r33": -4.31, "r23": 2.37, "r51": 2.2, "r13": 2.1, "r42": 2.03, "r53": -1.8, "r11": 1.74, "r31": -1.44, "r62": -1.06, "r21": -1.0}, "electrons_parts_pm_per_V": {"r33": -2.62, "r23": 1.39, "r51": 1.46, "r13": 1.39, "r42": 1.37, "r53": -0.77}, "ions_parts_pm_per_V": {"r33": -1.69, "r23": 0.98, "r51": 0.74, "r13": 0.71, "r42": 0.66, "r53": -1.03}, "refractive_indices_for_light_polarised": {"along b": 2.49, "at θ = 1° from z and φ = 180° from x": 2.506, "along a": 2.57}}, "measured": ["Measured: refractive index 2.4531 (at 1970 nm, least principal value, 298 K, prism).", "Measured: refractive index 2.6436 (at 587.5 nm, middle principal value, 298 K, prism).", "Measured: refractive index 2.627 (at 587.5 nm, least principal value, 298 K, prism)."], "ground_state": {"method": "r²SCAN+rVV10", "program": "dft", "energy_above_hull_meV_per_atom": 2, "magnetic_order": "none"}, "notes_on_the_results": {"notes": ["The electrons' response keeps r²SCAN's own gap, which is about 2.1 eV on its k-mesh, though a mesh can miss the band edges. The cell is clamped, as above its acoustic resonances, so the part that a piezoelectric strain adds is left out.", "The product n³r is largest for about the same light and field as r.", "The ratio of n³r to the clamped permittivity along the field is largest for about the same light and field as r."]}, "run_times": {"this_property": ["r²SCAN DFPT Raman tensors and χ⁽²⁾ with their ground state (24 atoms, 24 k-points, 126-point k-mesh for the density and further k-points of its own for the field's response): 18 min on 16 vCPUs (AMD EPYC).", "r²SCAN+rVV10 finite-difference Γ-point phonons with their ground state (24 atoms, 24 k-points): 11 min on 16 vCPUs (AMD EPYC).", "r²SCAN DFPT permittivity and Born charges with their ground state (24 atoms, 24 k-points, further k-points of its own for the field's response): 6.2 min on 16 vCPUs (Intel Xeon).", "Together these used 9.4 vCPU-hours."]}}